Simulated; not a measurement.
{"formula": "Ge5Te4Se", "space_group": "I4/mmm", "property": "vacancy", "of": {"defect": "Ge vacancy", "charge": 0}, "method": {"name": "r²SCAN+rVV10 supercell, relaxed in a fixed cell", "program": "dft", "known_error": "In 25 pure metals the vacancy's energy was 0.3 eV from the measured one on average and up to 1.1 eV off, and five vacancies other than O's in compounds with a gap were 0.2 to 1.1 eV too low; no alloy or metallic compound was checked, and of magnetic compounds only two oxides, whose O vacancies were 0.3 and 0.9 eV too high."}, "notes": ["Only the neutral defect was calculated, though in a crystal with a gap a charged one may cost less.", "An element's sites are numbered in the order in which the structure lists them.", "The values leave out spin–orbit coupling."], "caution": "The crystal's structure or ground state is in some doubt; see the notes after the results.", "structure": {"cell": {"a": 4.158, "c": 29.33}, "sites": [["Ge", "2a", 0, 0, 0], ["Ge", "4e", 0, 0, 0.2013], ["Ge", "4e", 0, 0, 0.4046], ["Te", "4e", 0, 0, 0.0994], ["Te", "4e", 0, 0, 0.3012], ["Se", "2b", 0, 0, 0.5]], "relaxed_in": "r²SCAN+rVV10", "starting_structure": "a calculated one from the Materials Project"}, "values": {"formation_energy_with_its_atom_put_in_its_element_eV": null, "element_as": null, "change_of_net_moment_muB": null}, "ground_state": {"method": "r²SCAN+rVV10", "program": "dft", "energy_above_hull_meV_per_atom": 70, "magnetic_order": "none"}, "notes_on_the_results": {"notes": ["Its energy isn't settled. The crystal itself has a lower form, into which the defect lets it relax. With the atom put back, the supercell of 90 atoms relaxes to 18 meV per atom under the crystal, or 1.58 eV in all. There Ge has moved furthest, by 0.26 Å, and to within 0.1 Å the space group is Cm. The electrons or holes that it frees crowd the bands of so small a supercell, which can make its energy far too high. In a supercell of 90 atoms that repeats every 12.5 Å, the calculation gave −0.76 eV for the vacancy on Ge1, against Ge (space group Fd-3m). That is after 0.56 eV was taken off, by an estimate, for electrons or holes that crowd the bands. The vacancy is set against the supercell relaxed without it, which lies 1.58 eV under the undistorted crystal. A lone vacancy's energy in this crystal may be very different, so nothing here counts as a value. A learned potential (PET-OMat) finds the crystal itself ready to distort, as DFT does, so DFT started from the undistorted crystal. There was no general search for other minima, and one may be lower. Eight further starting structures for DFT had a new bond between two of the vacancy's anions. One of those gave the lowest form, though those anions moved apart again. Its lead over the other forms may include the crystal's own gain.", "The remaining notes are on the crystal's structure and ground state.", "In r²SCAN+rVV10, a gap as narrow as this crystal's is often half the real one, or less."]}, "run_times": {"this_property": ["The learned potential PET-OMat, relaxations of a supercell with a vacancy (89 atoms, 3 defect positions): 46 s on 16 vCPUs (Intel Xeon).", "r²SCAN+rVV10 relaxation in a fixed cell, 9 runs (89 atoms, 9 k-points): from 52 s (7 steps) to 4.2 min (11 steps) on 16 vCPUs (AMD EPYC), summing to 21 min.", "r²SCAN+rVV10 relaxation in a fixed cell, 3 runs (9 k-points): from 7 s (89 atoms, 8 steps) to 8 s (90 atoms, 7 steps) on one H100 GPU, summing to 23 s.", "r²SCAN+rVV10 single point, 2 runs (89 atoms, 9 k-points, spin-polarised): 2.6 to 3.8 min each on 4 vCPUs (Intel Xeon).", "r²SCAN+rVV10 single point, 12 runs (89 atoms): from 6 s to 8 s (both of those: 9 k-points, spin-polarised) on one H100 GPU, summing to 83 s.", "r²SCAN+rVV10 single point, 11 runs: from 63 s (89 atoms, 9 k-points, spin-polarised) to 2.5 min (90 atoms, 3×3×3 k-mesh) on 16 vCPUs, summing to 19 min.", "r²SCAN+rVV10 single point (10 atoms, 81 k-points): 6 s on 4 vCPUs (Intel Xeon 6975P-C).", "Together these used 11 vCPU-hours and 1.8 min of an H100.", "Its runs, timed or not, include those on the perfect crystal, but not any shared ones behind its element's energy."]}}